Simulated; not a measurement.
{"formula": "Ca2Pt3Ga4Ge", "space_group": "P-4m2", "property": "plasma frequency and Fermi velocity", "method": {"name": "r²SCAN", "program": "The DFT code and BoltzTraP2 26.3.1", "known_error": "In our tests on 28 metals, its plasma frequencies missed the measured ones by 13% in the median and were mostly too high, most of all in the magnets Fe and FeSn, at 1.7 and 2.6 times the measured."}, "notes": ["BoltzTraP2 interpolated the bands from 693 irreducible k-points. The sums over the Fermi surface are at 300 K, without spin–orbit coupling. The plasma frequency is Drude's, unscreened. All electrons are taken to have one mean free path λ, which isn't calculated. Correlations that make electrons heavier are left out."], "structure": {"cell": {"a": 4.213, "c": 10.695}, "sites": [["Ca", "2g", 0, 0.5, 0.2504], ["Pt", "1a", 0, 0, 0], ["Pt", "2g", 0, 0.5, 0.6307], ["Ga", "1c", 0.5, 0.5, 0.5], ["Ga", "1d", 0, 0, 0.5], ["Ga", "2g", 0, 0.5, 0.8612], ["Ge", "1b", 0.5, 0.5, 0]], "relaxed_in": "r²SCAN", "starting_structure": "a calculated one from the Alexandria database"}, "values": {"plasma_frequency_eV": 5.1, "rms_fermi_velocity_1e5_m_per_s": 6.72, "resistivity_times_mean_free_path_1e-16_ohm_m2": 13.1, "lowest_plasma_frequency_eV": 2.94, "highest_plasma_frequency_eV": 5.89, "resistivity_times_mean_free_path_along_best_axis_1e-16_ohm_m2": 9.76, "resistivity_times_mean_free_path_along_worst_axis_1e-16_ohm_m2": 41.6}, "ground_state": {"method": "r²SCAN", "program": "dft", "energy_above_hull_meV_per_atom": 50, "magnetic_order": "none"}, "notes_on_the_results": {"notes": ["The plasma frequency is 5.89 eV in the ab plane and 2.94 along c, with a root mean square of 5.10. On their own k-mesh, these sums have 0.42 states per eV and atom at the Fermi level.", "The resistivity times λ is 9.76 × 10⁻¹⁶ Ω m² in the ab plane and 41.6 along c, with a harmonic mean of 13.1."]}, "run_times": {"this_property": ["r²SCAN single point with band energies (10 atoms, 256 k-points, bands at 50 k-points): 32 s on 4 vCPUs (AMD EPYC).", "r²SCAN single point with band energies, 6 runs (10 atoms, 256 k-points): from 15 s (bands at 115 k-points) to 40 s (bands at 320 k-points) on 16 vCPUs (AMD EPYC), summing to 2.6 min.", "BoltzTraP2, band interpolation and Boltzmann transport, 4 runs (10 atoms, 7 bands): from 5 s (50 irreducible k-points) to 10 s (693 irreducible k-points) on 4 vCPUs (AMD EPYC), summing to 31 s.", "Together these used 46 vCPU-minutes."]}}